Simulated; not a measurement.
{"formula": "C8H12Br2Se", "space_group": "C2/c", "property": "band gap", "method": {"name": "HSE06, without phonons or spin–orbit coupling, but for the values that name the coupling", "program": "dft", "known_error": ""}, "notes": ["Coordinates of k are in the reciprocal axes of the conventional cell."], "structure": {"cell": {"a": 12.643, "b": 10.085, "c": 7.565, "beta": 96.05}, "sites": [["C", "8f", 0.0218, 0.2236, 0.0132], ["C", "8f", 0.075, 0.1507, 0.4265], ["C", "8f", 0.0887, 0.3043, 0.1532], ["C", "8f", 0.1427, 0.2347, 0.3152], ["H", "8f", 0.0054, 0.2917, 0.5943], ["H", "8f", 0.05, 0.0611, 0.3531], ["H", "8f", 0.0734, 0.1508, 0.9573], ["H", "8f", 0.125, 0.1172, 0.5448], ["H", "8f", 0.1478, 0.3607, 0.0897], ["H", "8f", 0.1897, 0.3068, 0.3969], ["Se", "4e", 0, 0.4425, 0.25], ["Br", "8f", 0.2427, 0.3854, 0.7649]], "relaxed_in": "r²SCAN+rVV10", "starting_structure": "a measured one from the Crystallography Open Database"}, "values": {"band_gap_eV": 3.52, "gap_type": "direct", "valence_top_at": "zone-boundary point k = (1, 0, 0)", "conduction_bottom_at": "zone-boundary point k = (1, 0, 0)", "least_direct_gap_eV": 3.52, "band_gap_with_spin_orbit_eV": 3.52}, "ground_state": {"method": "r²SCAN+rVV10", "program": "dft", "energy_above_hull_meV_per_atom": 82, "band_gap_eV": 2.72, "magnetic_order": "none"}, "notes_on_the_results": {"notes": ["Spin–orbit coupling doesn't change the gap in r²SCAN on this structure, and so is taken not to change HSE06's."]}, "run_times": {"this_property": ["HSE06 single point with band energies (46 atoms, 3×3×3 k-mesh, bands at 5 k-points): 27 s on 16 vCPUs (AMD EPYC).", "r²SCAN single point, 2 runs (46 atoms): 7 s (24 k-points) and 13 s (80 k-points) on 16 vCPUs (AMD EPYC).", "r²SCAN single point with band energies, 2 runs (46 atoms, 24 k-points): 8 s (bands at 16 k-points) and 13 s (bands at 67 k-points) on 16 vCPUs (AMD EPYC).", "r²SCAN+SOC single point with band energies (46 atoms, 24 k-points, with a search for the band edges over many further k-points): 25 s on 16 vCPUs (AMD EPYC).", "Together these used 25 vCPU-minutes.", "Of these, the runs added for a study of the band edges with spin–orbit coupling (methods run: r²SCAN, r²SCAN+SOC) used 18 vCPU-minutes.", "A calculation may also rest on runs that weren't added for it."]}}